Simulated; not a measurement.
{"film": "amorphous In–Ga–Zn oxide (In:Ga:Zn = 1:3:6)", "defect": "an oxygen vacancy", "method": "Plane-wave PAW DFT in VASP 6.6.1, with the potentials In_d, Ga_d_GW, Zn, O and H, at 450 eV, in a periodic amorphous cell of about 72 metal atoms, made self-consistent at the one k-point (¼, ¼, ¼). Each run begins with a rough one in PBEsol, which in a charged cell gives a BRMIX warning, as it starts from neutral atoms. Every run is a single point at a structure that r²SCAN relaxed in our DFT code, in a cell that a learned potential had quenched. A defect's structure is a minimum from a search about one site. It needn't be the lowest there, nor its charge the stable one. The cell has one defect for about 100 O, and a uniform background cancels any charge. Its O are matched to the perfect film's by the least movement, which also names any vacant site, and a distance from the defect is from the nearest of that site and its H. r²SCAN and LAK are meta-GGAs, and HSE06 is a screened hybrid. A quadrupole coupling, as NMR sees it, is C_Q = eQV_zz/h, where V_zz is the largest principal value in size of the electric field gradient at the nucleus, with the atoms at rest and no spin. η is that tensor's asymmetry, from 0 to 1, and near 1 the sign of C_Q means little. Q is 2.85783 for ²H, −25.58 for ¹⁷O, 772 for ¹¹⁵In, 107 for ⁷¹Ga and 122 for ⁶⁷Zn, in mb (Pyykkö, Mol. Phys. 116, 1328, 2018), the last good to 8%. The cores are frozen, so their polarisation is left out. The atoms described are any H, any hydroxyl's O, the nearest metal to any H on metal and, where electrons are trapped, the nearby metal or pair of metals whose spheres gain most s electrons in r²SCAN. Beside an H, those must also match the metals that hold the electrons in our DFT code. If that leaves no O or no metal, the most changed one is added, which is that within 4 Å whose 1s level the defect moves most, up or down. In, Ga and Zn count as bonded to O within 2.65, 2.35 and 2.5 Å, and to H within 2.45, 2.2 and 2.25, and H to O within 1.3.", "film's_making": "The film is modelled by 8 cubic, periodic and stoichiometric cells of 154 atoms, with no surface and no hydrogen of their own. A learned potential cooled each from a melt, at 10 K/ps from 1,900 to 700 K, at no pressure. r²SCAN relaxed the cells to zero pressure, though a cube keeps a shear stress of about 1 GPa, and aged them: it put a vacancy (neutral, and +2) or a proton at each O, or a hydride beside each metal atom, relaxed, undid that and relaxed again, and kept any form that was over 0.04 eV lower with no O–O or metal–metal bond. A wider search can still find lower ones. A sputtered or ALD film isn't made so, and its structure may differ.", "known_errors": "Against PySCF's r²SCAN with all electrons in 11 small molecules, the gradients at In, Ga and Zn were on average 10 to 12% too small with the usual potentials, and 2 to 4% with semicore ones, which free the next s and p shells. With either they were about 4% too small at O, and 3% too large at H. In four cells of amorphous InGaZnO₄, semicore potentials raised In's by 10%, Ga's by 9% and Zn's by 4%. No value here is corrected for that. In five defects' cells with the usual potentials, a cutoff of 600 eV or four k-points moved an element's in r²SCAN by under 1% on average. No larger cell was tried, and no second code has repeated a film.", "lab_check": "Against seven measured couplings of Zn, Ga and O in crystalline oxides and hydroxides, r²SCAN's median miss was 20%, which misses our bar of 15%, LAK's 20% and HSE06's 18%. r²SCAN's were 20 to 26% too small at three Ga, 43% at the one Zn, and up to 17% too large at three O. With semicore potentials, which we tried afterwards, its median miss was 18%. We found none at In or H, or in a film.", "series": "Quadrupole couplings: oxygen vacancies in amorphous In–Ga–Zn oxide (In:Ga:Zn = 1:3:6)", "cell": {"name": "cell 7, site 73", "atoms_with_no_defect": "In7 Ga21 Zn42 O84", "side_Å": 12.59, "film's_density_g/cm³": 5.44}, "charge": "+2", "metals_about_the_vacant_site_in_the_perfect_film": "Zn4", "atoms_within_4_Å_of_the_defect_or_described_below,_by_their_numbers_in_this_cell,_xyz_in_Å": "the vacant site: 0.00 0.00 0.00; Zn 38: 0.71 -0.49 2.22; O 138: 1.95 0.88 1.43; Zn 56: 1.89 2.10 -0.11; Zn 64: -2.87 0.01 -0.76; O 113: -2.15 -1.78 -1.16; O 110: -2.69 1.16 0.96; Zn 36: 2.94 -0.66 0.70; O 119: 2.65 -1.54 -0.96; O 125: -0.60 0.75 -3.10; O 117: -0.70 0.12 3.16; O 70: 2.10 1.66 -2.03; O 135: 2.03 -1.84 2.17; Ga 18: -2.45 0.33 2.59; O 86: 0.97 3.47 0.81; Zn 46: 2.94 -0.17 -2.24; O 95: -2.93 1.61 -1.83; Ga 10: -1.19 -2.73 -2.43; O 126: 0.79 -3.77 0.17; Ga 14: -1.53 2.31 -2.85", "about_this_form": ["The film doesn't go back once this defect is undone, so its changes include a lasting rearrangement."], "nuclei": [{"nucleus": "¹⁷O of atom 138", "is": "the most changed O within 4 Å", "neighbours_(and_how_many_O_each_metal_has)": "Ga at 1.94 Å (4 O), Zn at 1.96 Å (4 O), Zn at 1.97 Å (4 O), Zn at 2.01 Å (3 O)", "from_the_defect_Å": 2.57, "in_the_perfect_film": "Ga at 1.87 Å (4 O), Zn at 1.96 Å (4 O), Zn at 2.03 Å (4 O), Zn at 2.04 Å (4 O)", "moved_from_there_Å": 0.22, "in_the_perfect_film_in_r²SCAN": {"C_Q_MHz": -3.21, "η": 0.36}, "C_Q_MHz": {"r²SCAN": 3.38, "LAK": 3.19, "HSE06": 3.46}, "η": {"r²SCAN": 0.63, "LAK": 0.68, "HSE06": 0.62}}, {"nucleus": "⁶⁷Zn of atom 38", "is": "the most changed metal within 4 Å", "neighbours": "O at 1.81, 1.89 and 2.01 Å; nearest metal Zn at 2.70 Å", "from_the_defect_Å": 2.38, "in_the_perfect_film": "O at 1.90, 1.98, 2.03 and 2.04 Å; nearest metal Zn at 2.69 Å", "moved_from_there_Å": 0.41, "in_the_perfect_film_in_r²SCAN": {"C_Q_MHz": 19.7, "η": 0.8}, "C_Q_MHz": {"r²SCAN": 52.3, "LAK": 52.8, "HSE06": 53.0}, "η": {"r²SCAN": 0.71, "LAK": 0.69, "HSE06": 0.77}}], "other_atoms_within_4_Å": {"columns": "the atom (and its neighbours), its distance from the defect in Å, C_Q in MHz in the perfect film in r²SCAN, the same here in r²SCAN, LAK and HSE06, and η here in r²SCAN", "rows": ["Zn 56 (4 O) 2.82 24.9 27.8 28.4 28.5 0.62", "Zn 64 (4 O) 2.96 23.8 -22.9 -23.1 -23.8 0.76", "O 113 (Ga2Zn) 3.02 5.74 5.50 5.11 5.73 0.36", "O 110 (Ga2Zn) 3.08 5.60 5.57 5.12 5.79 0.24", "Zn 36 (4 O) 3.09 25.2 25.3 25.5 25.6 0.60", "O 119 (Zn3) 3.21 -2.09 5.43 5.03 5.60 0.24", "O 125 (GaZn2) 3.24 3.16 2.65 2.40 2.76 0.75", "O 117 (GaZn2, was GaZn3) 3.24 2.45 4.71 4.38 4.88 0.31", "O 70 (GaZn3) 3.36 2.48 2.97 2.84 3.04 0.20", "O 135 (GaZn3) 3.50 -1.85 -2.52 -2.37 -2.65 0.31", "Ga 18 (4 O) 3.58 16.8 17.8 17.7 18.4 0.29", "O 86 (InZn2) 3.69 5.52 5.11 4.69 5.34 0.09", "Zn 46 (4 O) 3.70 -25.3 24.4 24.8 24.9 0.84", "O 95 (Ga2Zn) 3.81 5.18 5.15 4.78 5.38 0.23", "Ga 10 (4 O) 3.85 18.3 25.8 25.8 26.8 0.55", "O 126 (Ga2Zn) 3.86 5.37 -5.23 -4.94 -5.43 0.70", "Ga 14 (4 O) 3.97 10.8 9.0 9.1 9.4 0.97"]}, "run_times": ["r²SCAN ground state, with core levels and field gradients, in VASP, 2 runs (153 to 154 atoms): 359 to 504 s each on 16 vCPUs (AMD EPYC, Intel Xeon).", "LAK ground state, with core levels and field gradients, in VASP (153 atoms): 484 s on 16 vCPUs (Intel Xeon).", "HSE06 ground state, with core levels and field gradients, in VASP (153 atoms): 2,194 s on 16 vCPUs (AMD EPYC)."]}